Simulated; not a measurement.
{"material": "amorphous SiTiO₄ on 3C-SiC", "family": "amorphous insulators on silicon, germanium and other cubic channels", "design": {"channel": "3C-SiC", "host": "Si", "guest": "Ti", "share": 0.5, "nitrogen": 0}, "what": "one cell of amorphous SiTiO₄", "formula": "Ti18O72Si18", "method": "Quenched from the melt with the learned potential PET-MAD, which also gave the vibrations, and relaxed with its cell in r²SCAN (our DFT code). The gap with vibrations is from one snapshot, so its difference from the gap at rest is noisy. A gap is at Γ. It passes over one filled level for every 20 anions, and up to as many empty ones that are spread over fewer than ten atoms. The optical permittivity is from r²SCAN in VASP.", "check_against_measurements": {"summary": "This method failed its check, against internal photoemission from one group on 12 channels and photoemission from seven groups on silicon. Between channels, a change in the insulator's conduction edge over the channel's valence edge was 0.68 eV off (root mean square), where 0.5 was allowed and predicting no change gives 0.70. A change of insulator was 0.69 eV off for electrons, against 0.64, and 0.87 for holes, against 0.92. Without silica, both were about twice as far off as predicting no change. Against internal photoemission, the conduction edges of insulators other than silica lay 0.5 eV too low on silicon, on average, and 0.5 eV too high on germanium. Barriers for holes were 0.7 eV too high on average, and Al₂O₃'s and HfO₂'s on silicon 0.9 to 2.3 eV too high. Nine of the alloy channels weren't compared, SiGe among them. The channel's gap, which the barrier for electrons subtracts, is unchecked, as are the density, the permittivity and the bonds.", "properties": {}}, "caveats": ["By our own rule, a cell is partly crystallised if its cations' strongest Bragg peak is over half a perfect crystal's. Glassy ones have 0.15 to 0.4 of it, and some lie between.", "The hybrid's gaps of these glasses can miss those of real films by about 2 eV either way. Silica's is 9.9 eV against a measured 8.9 (Afanas'ev and Stesmans, 2000)."], "quench_ps": 13.8, "partly_crystallised": false, "density_g_cm3": 2.361, "optical_permittivity_zz": 2.823, "gap_ev": {"r2scan": 3.884, "hse06": 4.99, "dielectric_dependent_pbe0": 6.995, "dielectric_dependent_pbe0_with_vibrations": 6.687}, "cations": {"Si": {"anions_around": 4.0, "median_bond_angstrom": 1.621}, "Ti": {"anions_around": 4.722, "median_bond_angstrom": 1.834}}, "largest_force_left_ev_angstrom": 0.03, "structure_from_learned_potential": {"lattice_angstrom": [[12.058, 0.0, 0.0], [0.0, 12.058, 0.0], [0.0, 0.0, 12.058]], "sites_fractional": [["O", 0.8569, 0.4936, 0.7084], ["O", 0.0804, 0.1945, 0.5534], ["Si", 0.9513, 0.2472, 0.2869], ["O", 0.1027, 0.9192, 0.2171], ["O", 0.4046, 0.2792, 0.1833], ["O", 0.0781, 0.5429, 0.1419], ["O", 0.4581, 0.0131, 0.7629], ["O", 0.9918, 0.7462, 0.2984], ["O", 0.6476, 0.4988, 0.0265], ["Ti", 0.0967, 0.9438, 0.7893], ["O", 0.9678, 0.0243, 0.8106], ["Ti", 0.9848, 0.8843, 0.3389], ["O", 0.8712, 0.5898, 0.0556], ["O", 0.2326, 0.0662, 0.1264], ["O", 0.4706, 0.2232, 0.8023], ["O", 0.149, 0.6577, 0.6197], ["O", 0.7123, 0.6358, 0.4273], ["O", 0.1189, 0.5441, 0.3832], ["Ti", 0.7622, 0.9578, 0.306], ["O", 0.5292, 0.5678, 0.5164], ["O", 0.127, 0.9952, 0.6462], ["O", 0.4056, 0.6579, 0.0661], ["Ti", 0.2578, 0.0929, 0.9863], ["Si", 0.3596, 0.3378, 0.0706], ["Ti", 0.3193, 0.0003, 0.7055], ["Si", 0.7061, 0.1647, 0.9798], ["O", 0.2204, 0.8349, 0.0482], ["O", 0.9176, 0.2055, 0.4092], ["Ti", 0.4405, 0.3692, 0.7781], ["O", 0.4067, 0.0785, 0.9611], ["Ti", 0.7369, 0.6163, 0.9961], ["Ti", 0.2927, 0.7175, 0.9823], ["Ti", 0.1827, 0.3155, 0.8779], ["Si", 0.7128, 0.1953, 0.226], ["Si", 0.1932, 0.2298, 0.6179], ["O", 0.257, 0.3992, 0.3157], ["O", 0.0517, 0.9631, 0.0017], ["O", 0.0149, 0.7627, 0.0863], ["O", 0.2834, 0.251, 0.9973], ["Si", 0.5003, 0.3394, 0.2628], ["O", 0.2535, 0.1485, 0.3412], ["O", 0.6686, 0.737, 0.054], ["Ti", 0.9607, 0.6413, 0.1626], ["Si", 0.0503, 0.9814, 0.5368], ["O", 0.7096, 0.1008, 0.3215], ["O", 0.9028, 0.7066, 0.715], ["O", 0.0137, 0.3648, 0.294], ["Si", 0.4934, 0.1023, 0.8584], ["Si", 0.1607, 0.5001, 0.0457], ["O", 0.3185, 0.5272, 0.4786], ["Si", 0.9473, 0.1806, 0.5371], ["O", 0.6208, 0.0934, 0.902], ["O", 0.494, 0.4696, 0.2315], ["Si", 0.097, 0.8677, 0.0903], ["O", 0.5654, 0.4364, 0.8308], ["O", 0.9141, 0.5554, 0.3039], ["O", 0.2864, 0.1347, 0.6438], ["O", 0.0985, 0.8061, 0.7523], ["Ti", 0.8444, 0.6873, 0.3812], ["Ti", 0.2648, 0.7308, 0.6944], ["O", 0.837, 0.2493, 0.2165], ["O", 0.1107, 0.1692, 0.93], ["O", 0.1951, 0.6072, 0.9736], ["O", 0.256, 0.3074, 0.5287], ["O", 0.0899, 0.0036, 0.4072], ["O", 0.4722, 0.3665, 0.0044], ["Ti", 0.8495, 0.4061, 0.5882], ["Si", 0.2503, 0.5257, 0.3642], ["O", 0.6789, 0.2947, 0.9585], ["O", 0.1033, 0.4117, 0.9594], ["O", 0.2764, 0.4418, 0.0909], ["O", 0.1511, 0.2862, 0.7324], ["O", 0.8951, 0.9716, 0.2447], ["Ti", 0.1529, 0.0709, 0.2632], ["O", 0.3737, 0.6351, 0.656], ["Si", 0.8038, 0.6182, 0.7286], ["Si", 0.5949, 0.3991, 0.9571], ["O", 0.428, 0.4215, 0.64], ["Si", 0.4114, 0.5376, 0.5727], ["O", 0.311, 0.6141, 0.2823], ["Si", 0.6611, 0.5699, 0.5318], ["O", 0.3113, 0.7478, 0.8394], ["O", 0.8373, 0.1394, 0.96], ["O", 0.7, 0.6332, 0.6438], ["O", 0.3059, 0.3961, 0.8422], ["Ti", 0.4422, 0.6098, 0.2036], ["O", 0.3093, 0.8667, 0.6384], ["O", 0.8317, 0.8536, 0.4012], ["Ti", 0.3078, 0.2822, 0.3908], ["O", 0.9331, 0.0475, 0.5553], ["O", 0.6639, 0.8858, 0.2214], ["O", 0.9297, 0.6576, 0.5034], ["O", 0.8722, 0.2571, 0.6163], ["O", 0.235, 0.9997, 0.841], ["O", 0.6824, 0.136, 0.1089], ["O", 0.6242, 0.294, 0.2446], ["Si", 0.0034, 0.477, 0.3685], ["O", 0.4576, 0.3055, 0.3858], ["O", 0.0222, 0.8512, 0.5184], ["Si", 0.6685, 0.7553, 0.1875], ["O", 0.5575, 0.6983, 0.2401], ["O", 0.0412, 0.1629, 0.2298], ["O", 0.7879, 0.7072, 0.2286], ["Ti", 0.9791, 0.087, 0.942], ["O", 0.956, 0.436, 0.4882], ["O", 0.7527, 0.6294, 0.8511], ["Ti", 0.0137, 0.7216, 0.6116], ["O", 0.715, 0.4445, 0.5339]]}, "structure_after_r2scan": {"lattice_angstrom": [[11.666, 0.213, -0.101], [0.213, 12.381, 0.094], [-0.101, 0.094, 12.273]], "sites_fractional": [["O", 0.8599, 0.4927, 0.7022], ["O", 0.0827, 0.1976, 0.5564], ["Si", 0.9555, 0.2499, 0.286], ["O", 0.115, 0.915, 0.2231], ["O", 0.4016, 0.2791, 0.188], ["O", 0.0664, 0.5434, 0.1406], ["O", 0.4742, 0.0172, 0.7702], ["O", 0.9966, 0.7451, 0.302], ["O", 0.6436, 0.5036, 0.0273], ["Ti", 0.1017, 0.9457, 0.7742], ["O", 0.9717, 0.0187, 0.8158], ["Ti", 0.989, 0.8814, 0.3339], ["O", 0.8649, 0.602, 0.0506], ["O", 0.2408, 0.0668, 0.129], ["O", 0.4623, 0.2276, 0.803], ["O", 0.151, 0.6638, 0.6195], ["O", 0.7055, 0.6488, 0.4224], ["O", 0.1153, 0.542, 0.3751], ["Ti", 0.7573, 0.9505, 0.29], ["O", 0.5237, 0.5709, 0.5107], ["O", 0.1253, 0.9944, 0.6358], ["O", 0.3998, 0.6399, 0.0684], ["Ti", 0.2586, 0.097, 0.9908], ["Si", 0.355, 0.3377, 0.0761], ["Ti", 0.3327, 0.997, 0.7136], ["Si", 0.7106, 0.1726, 0.9842], ["O", 0.2205, 0.8263, 0.0499], ["O", 0.9204, 0.2137, 0.4067], ["Ti", 0.4363, 0.3727, 0.7796], ["O", 0.4103, 0.0848, 0.9595], ["Ti", 0.7278, 0.6187, 0.9862], ["Ti", 0.2848, 0.7053, 0.9852], ["Ti", 0.1815, 0.3183, 0.8801], ["Si", 0.717, 0.1879, 0.2234], ["Si", 0.1992, 0.2245, 0.6226], ["O", 0.2615, 0.395, 0.3275], ["O", 0.0503, 0.9701, 0.0214], ["O", 0.0109, 0.7695, 0.0946], ["O", 0.2818, 0.2542, 0.0007], ["Si", 0.5005, 0.3333, 0.2668], ["O", 0.2614, 0.1434, 0.3472], ["O", 0.6599, 0.7376, 0.0465], ["Ti", 0.9514, 0.6499, 0.1626], ["Si", 0.0451, 0.9817, 0.5285], ["O", 0.7144, 0.0924, 0.315], ["O", 0.9036, 0.7003, 0.7138], ["O", 0.0074, 0.3687, 0.289], ["Si", 0.497, 0.1107, 0.8592], ["Si", 0.1477, 0.4981, 0.0453], ["O", 0.3088, 0.527, 0.487], ["Si", 0.9467, 0.1852, 0.5332], ["O", 0.6289, 0.1078, 0.9016], ["O", 0.4966, 0.4614, 0.2386], ["Si", 0.0985, 0.8675, 0.0989], ["O", 0.5601, 0.4341, 0.8395], ["O", 0.906, 0.5618, 0.3035], ["O", 0.2908, 0.124, 0.6456], ["O", 0.099, 0.8087, 0.7466], ["Ti", 0.8437, 0.6928, 0.38], ["Ti", 0.2669, 0.7332, 0.7009], ["O", 0.8409, 0.2425, 0.2118], ["O", 0.1139, 0.1669, 0.9304], ["O", 0.1816, 0.6029, 0.9739], ["O", 0.2675, 0.2986, 0.537], ["O", 0.0888, 0.0023, 0.4033], ["O", 0.4699, 0.3695, 0.0148], ["Ti", 0.8526, 0.4092, 0.5829], ["Si", 0.2513, 0.5203, 0.3679], ["O", 0.6828, 0.301, 0.9714], ["O", 0.0938, 0.4108, 0.9597], ["O", 0.2661, 0.4386, 0.0959], ["O", 0.1605, 0.2783, 0.7365], ["O", 0.8952, 0.9595, 0.2317], ["Ti", 0.1635, 0.0684, 0.2668], ["O", 0.3771, 0.6373, 0.6573], ["Si", 0.8036, 0.6141, 0.7235], ["Si", 0.5923, 0.4025, 0.9657], ["O", 0.4312, 0.4282, 0.6438], ["Si", 0.4095, 0.5409, 0.5753], ["O", 0.3143, 0.6048, 0.2877], ["Si", 0.6601, 0.578, 0.5233], ["O", 0.3107, 0.7353, 0.8453], ["O", 0.8456, 0.1479, 0.9628], ["O", 0.6987, 0.6345, 0.6357], ["O", 0.3004, 0.4027, 0.8477], ["Ti", 0.4441, 0.5993, 0.2055], ["O", 0.3178, 0.8655, 0.6539], ["O", 0.8276, 0.8562, 0.3923], ["Ti", 0.3116, 0.2749, 0.3991], ["O", 0.9291, 0.0559, 0.5478], ["O", 0.6505, 0.8829, 0.2093], ["O", 0.9282, 0.6639, 0.5021], ["O", 0.8683, 0.262, 0.6084], ["O", 0.2385, 0.9972, 0.8383], ["O", 0.6854, 0.1334, 0.1076], ["O", 0.6268, 0.2857, 0.2444], ["Si", 0.9985, 0.4773, 0.3626], ["O", 0.4647, 0.2961, 0.3887], ["O", 0.0162, 0.8556, 0.5152], ["Si", 0.6628, 0.7557, 0.1775], ["O", 0.5579, 0.6918, 0.2327], ["O", 0.0514, 0.1662, 0.2354], ["O", 0.7908, 0.7159, 0.2215], ["Ti", 0.9848, 0.0835, 0.9433], ["O", 0.9591, 0.438, 0.4831], ["O", 0.7469, 0.6232, 0.8421], ["Ti", 0.0121, 0.7271, 0.6109], ["O", 0.7183, 0.4555, 0.5219]]}, "run_times": ["r²SCAN and HSE06 on the channel's crystal in our DFT code (8 atoms): 9 s on 16 vCPUs (AMD EPYC).", "melt, quench and vibrations of the glass with PET-MAD, 6 runs (108 atoms): 1,523 to 1,794 s each on 4 vCPUs (AMD EPYC).", "r²SCAN relaxation of the glass in our DFT code, 6 runs (108 atoms): 120 to 545 s each on 16 vCPUs (AMD EPYC, Intel Xeon).", "levels of the glass in our DFT code, once with HSE06 and twice with dielectric-dependent PBE0, 6 runs (108 atoms): 301 to 599 s each on 16 vCPUs (AMD EPYC, Intel Xeon).", "melt and quench of the insulator on the channel with PET-MAD, 10 runs (240 atoms): 1,081 to 1,509 s each on 16 vCPUs (AMD EPYC).", "r²SCAN relaxation of the stack in our DFT code, 10 runs (240 atoms): 93 to 221 s each on 16 vCPUs (AMD EPYC, Intel Xeon)."]}